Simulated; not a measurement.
{"formula": "RbCuPuS3", "space_group": "Cmcm", "property": "Bader charges", "method": {"name": "r²SCAN+rVV10, with Bader's analysis of the density", "program": "our DFT code", "known_error": "In our tests on over 100 crystals, our DFT code's and VASP's mean charges of an element differed by 0.01 e in the median, and by about 0.3 e at most, in perchlorates, where our DFT code's match a calculation with all the electrons."}, "notes": ["A Bader charge is not an oxidation state: in a salt it's usually smaller, and in an alloy it also counts how the atoms share the space.", "Our own script averages the atoms' charges, and gives any maximum of the density on a bond between two like atoms of a non-metal or metalloid to those atoms.", "The values leave out spin–orbit coupling.", "The remaining notes are on the crystal's structure and ground state.", "A partly filled 5f shell has several states in r²SCAN, and a calculation can end in one that is up to 0.1 eV per atom above the lowest, with another gap and another ranking of the magnetic orders.", "r²SCAN puts the filled 5f levels of plutonium too high and the empty ones too low, so the real gap may be much wider than r²SCAN's.", "r²SCAN+rVV10 can choose the wrong magnetic order, or give one to a crystal that really has none."], "caution": "The crystal's structure or ground state is in some doubt; see the notes after the results.", "values": {"mean_charges_e": {"Rb": 0.83, "Cu": 0.47, "Pu": 1.9, "S": -1.07}, "mean_basin_volumes_Å3": {"Rb": 26.8, "Cu": 13.3, "Pu": 18.4, "S": 29.1}}, "structure": {"cell": {"a": 3.985, "b": 14.242, "c": 10.271}, "sites": [["Rb", "4c", 0, 0.2587, 0.25], ["Cu", "4c", 0, 0.5359, 0.25], ["Pu", "4a", 0, 0, 0], ["S", "4c", 0, 0.9439, 0.25], ["S", "8f", 0, 0.3801, 0.5605]], "relaxed_in": "r²SCAN+rVV10", "starting_structure": "a calculated one from the Alexandria database"}, "ground_state": {"method": "r²SCAN+rVV10", "program": "our DFT code", "energy_above_hull_meV_per_atom": 0, "magnetic_order": "ferromagnetic", "kind_of_order_is_decided_in_this_method": false}, "notes_on_the_results": {"notes": ["The remaining notes are on the crystal's structure and ground state.", "The ground state's moments on plutonium are the spins alone, without the orbital moments that spin–orbit coupling brings. The real moments on plutonium, and their order, may be quite different, or they may vanish.", "The magnetic order is undecided, since the lowest states are too close to rank with confidence."]}, "run_times": {"this_property": ["Our DFT code, r²SCAN+rVV10 single point with Bader charges (12 atoms, 144 k-points, spin-polarised): 28 s on 16 vCPUs (AMD EPYC)."]}}